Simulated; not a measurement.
{"formula": "La4Fe2Sn5", "space_group": "P-1", "property": "relaxed structure and formation energy", "method": {"name": "r²SCAN", "program": "dft", "known_error": "On magnetic metals in our tests, it missed measured formation enthalpies by 0.08 eV per atom and volumes by 2% on average. Its competing phases and elements may have used any of our builds. Put on one zero, their energies agreed within 0.13 meV per atom in nine of ten, but about one magnetic run in fifty ended in another state."}, "notes": ["A learned potential took the relaxation's first steps, and DFT finished it. No distortion of lower symmetry was looked for, except any that an order of spins or orbitals brings, so the crystal may be unstable against one.", "The values with spin–orbit coupling rest on a further run, with no atom moved and the spins started along c. All the others leave it out.", "The hull is built from a list of measured and predicted phases of these elements, in the same method. Most of those were relaxed by a learned potential and then loosely by DFT, which in a few left the potential's cell as it was.", "In our tests the cohesive energies of 22 transition metals missed by 0.4 eV per atom on average, and a compound carries its elements' errors in proportion.", "The states at the Fermi level are averaged over about 0.1 eV.", "A label such as La1 counts that element's sites, in the structure's order.", "The formation energy is relative to double hcp La, ferromagnetic bcc Fe and grey Sn.", "Our list of phases has no other structure of this formula, so none was compared.", "r²SCAN puts the magnetic metals Cr, Fe and Co too low in energy beside many of their compounds, so one that has been made can seem unstable, most of all where that element is among its competing phases. In our tests, the formation energies of CoSb, Co₂P, Zr₂Co, HfCo₂, FeGe, FeSi and Cr₃Si lay about 0.1 to 0.2 eV per atom above measured ones, but those of Pt's alloys with Cr or Fe (CrPt₃, FePt, FePt₃ and Fe₃Pt) lay about as far below. r²SCAN puts grey tin, the reference for Sn, about 0.1 eV per atom too far below white tin, the metal (against the real difference in Mehl et al., arXiv:2010.07168). So a metal's formation energy can be about 0.1 eV too high for each Sn atom, as our fit to measured intermetallics also finds, with a wide scatter. That changes its energy above the hull only where elemental Sn is a competing phase.", "r²SCAN can give a metal moments that are too large, or that the real one lacks, and can choose the wrong order."], "structure": {"cell": {"a": 4.718, "b": 7.775, "c": 8.907, "alpha": 84.32, "beta": 75.08, "gamma": 72.42}, "sites": [["La", "2i", 0.0545, 0.5968, 0.2784], ["La", "2i", 0.3354, 0.0467, 0.282], ["Fe", "2i", 0.197, 0.692, 0.8621], ["Sn", "1a", 0, 0, 0], ["Sn", "2i", 0.3637, 0.3282, 0.9759], ["Sn", "2i", 0.3697, 0.6978, 0.5551]], "relaxed_in": "r²SCAN", "before_relaxation": {"source": "a guess, made by putting other elements into a known structure and scaling its cell", "space_group": "C2/m", "cell": {"a": 14.486, "b": 4.692, "c": 11.275, "beta": 128.2}, "sites": [["La", "4i", 0.0625, 0, 0.7223], ["La", "4i", 0.3315, 0, 0.7158], ["Fe", "4i", 0.2272, 0, 0.1407], ["Sn", "2a", 0, 0, 0], ["Sn", "4i", 0.3464, 0, 0.0221], ["Sn", "4i", 0.3733, 0, 0.442]]}}, "values": {"formation_energy_eV_per_atom": -0.606, "energy_above_hull_meV_per_atom": 109, "cohesive_energy_eV_per_atom": 4.37, "band_gap_eV": 0.0, "states_at_fermi_level_per_eV_per_atom": 0.42, "unenhanced_sommerfeld_coefficient_mJ_per_K2_per_mol_of_atoms": 0.99, "density_g_per_cm3": 6.96, "volume_Å3_per_atom": 27.35, "magnetic_order": "antiferromagnetic", "kind_of_order_is_decided_in_this_method": true, "net_moment_μB_per_formula_unit": 0.0, "formation_energy_with_spin_orbit_eV_per_atom": -0.609, "band_gap_with_spin_orbit_eV": 0.0, "states_at_fermi_level_with_spin_orbit_per_eV_per_atom": 0.42, "dimensions_of_bonding": 3, "is_polar": false, "nearest_neighbours_Å": {"Fe–Sn": 2.6, "La–Fe": 3.19, "La–Sn": 3.24}, "neighbours": {"La1": "8 Sn at 3.24 to 3.79 Å, 3 Fe (1 at 3.31, 1 at 3.55 and 1 at 3.64 Å) and 4 La at 4.05 to 4.10 Å", "La2": "2 Fe at 3.19 and 3.37 Å, 7 Sn at 3.32 to 3.60 Å and 3 La (1 at 4.07, 1 at 4.08 and 1 at 4.10 Å)", "Fe": "5 Sn at 2.60 to 2.85 Å and 5 La at 3.19 to 3.64 Å", "Sn1": "2 Fe at 2.60 Å (180° apart), 4 Sn (2 at 3.34 and 2 at 3.44 Å) and 6 La (2 at 3.39, 2 at 3.42 and 2 at 3.79 Å)", "Sn2": "3 Fe (1 at 2.71, 1 at 2.77 and 1 at 2.85 Å), 5 La at 3.24 to 3.60 Å and 4 Sn at 3.34 to 3.61 Å", "Sn3": "1 Fe at 2.64 Å, 1 Sn at 3.10 Å and 7 La at 3.35 to 3.53 Å"}, "lowest_mixture_of_other_formulas": [{"formula": "La3Sn4", "space_group": "Cmcm", "share_of_atoms": 0.636, "formation_energy_eV_per_atom": -0.861, "structure_is_from": "the Materials Project"}, {"formula": "LaSn", "space_group": "Cmcm", "share_of_atoms": 0.182, "formation_energy_eV_per_atom": -0.919, "structure_is_from": "the Materials Project"}, {"formula": "Fe", "share_of_atoms": 0.182}], "energy_above_that_mixture_meV_per_atom": 109}, "notes_on_the_results": {"notes": ["The crystal's relaxation began in space group C2/m with 11 atoms in the primitive cell, and didn't keep that symmetry."]}, "run_times": {"relaxation_and_ground_state": ["The learned potential PET-OMat, first guess at the structure, which DFT may not use (11 atoms): 12 s on 4 vCPUs (AMD EPYC).", "r²SCAN single point (11 atoms, 30 k-points, spin-polarised): 22 s on 4 vCPUs (AMD EPYC).", "r²SCAN single point, 19 runs: from 11 s (11 atoms, 180 k-points, light settings) to 2.1 min (22 atoms, 200 k-points, spin-polarised) on 16 vCPUs (AMD EPYC), summing to 12 min.", "r²SCAN relaxation, 3 runs (spin-polarised): from 46 s (11 atoms, 144 k-points, 8 steps) to 2.3 min (22 atoms, 75 k-points, 9 steps) on 16 vCPUs (AMD EPYC), summing to 5.1 min.", "r²SCAN single point with band energies (22 atoms, 200 k-points, bands at 247 k-points, spin-polarised): 5.1 min on 16 vCPUs (AMD EPYC).", "r²SCAN single point with density of states (22 atoms, 36 k-points, 288-point k-mesh for the density of states, spin-polarised): 65 s on 16 vCPUs (AMD EPYC).", "r²SCAN+SOC single point with density of states (22 atoms, 36 k-points, 288-point k-mesh for the density of states): 6.3 min on 16 vCPUs (AMD EPYC).", "Together these used 7.9 vCPU-hours."]}}